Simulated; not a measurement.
{"formula": "BaSbI", "space_group": "Cmcm", "property": "Bader charges", "method": {"name": "r²SCAN+rVV10, with Bader's analysis of the density", "program": "our DFT code", "known_error": "In our tests on over 100 crystals, our DFT code's and VASP's mean charges of an element differed by 0.01 e in the median, and by about 0.3 e at most, in perchlorates, where our DFT code's match a calculation with all the electrons."}, "notes": ["A Bader charge is not an oxidation state: in a salt it's usually smaller, and in an alloy it also counts how the atoms share the space.", "Our own script averages the atoms' charges, and gives any maximum of the density on a bond between two like atoms of a non-metal or metalloid to those atoms.", "Electrons between the atoms, as in an electride, count as an atom's unless the density has a maximum there.", "The values leave out spin–orbit coupling."], "values": {"mean_charges_e": {"Ba": 1.36, "Sb": -0.6, "I": -0.76}, "mean_basin_volumes_Å3": {"Ba": 28.6, "Sb": 37.4, "I": 52.7}}, "structure": {"cell": {"a": 4.471, "b": 24.288, "c": 4.494}, "sites": [["Ba", "4c", 0, 0.1351, 0.25], ["Sb", "4c", 0, 0.7502, 0.25], ["I", "4c", 0, 0.4254, 0.25]], "relaxed_in": "r²SCAN+rVV10", "starting_structure": "a calculated one from the Alexandria database"}, "ground_state": {"method": "r²SCAN+rVV10", "program": "our DFT code", "energy_above_hull_meV_per_atom": 73, "magnetic_order": "none"}, "notes_on_the_results": {"notes": ["The basins leave out 3% of the cell, where the density is under 0.001 electrons per bohr³.", "The remaining notes are on the crystal's structure and ground state.", "The crystal lies 73 meV per atom above another structure of this formula, one built by analogy with a form of BaSbBr, in space group P2_1/m."]}, "run_times": {"this_property": ["Our DFT code, r²SCAN+rVV10 single point with Bader charges (6 atoms, 243 k-points): 34 s on 4 vCPUs (Intel Xeon)."]}}